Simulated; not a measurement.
{"formula": "KEuMo2O8", "space_group": "P-1", "property": "band gap and magnetic moments under pressure", "method": {"name": "r²SCAN, from cells of slightly less and more volume with the shape and atoms relaxed, at 0 K", "program": "dft", "known_error": "In our tests of r²SCAN on nine mostly stiff crystals without moments, the gap's dE/d ln V was on average 1.0 eV from the measured one and its dE/dP 7 meV per GPa, though a soft crystal's error per GPa can be many times that, and those tests say nothing of a magnet's slopes."}, "notes": ["The remaining notes are on the crystal's structure and ground state.", "r²SCAN puts Eu's filled 4f levels too high, which narrows the gap of a compound of divalent Eu or closes it, and its volume can be 5% too small. It also binds trivalent Eu too weakly, by about 0.6 eV for each Eu atom beyond its usual error, in our test against measurement.", "Beside the open 4f shell of trivalent Ce, Eu or Yb, the gap in r²SCAN usually opens at the 4f levels, and was 4 to 8 times too narrow in our tests on five oxides.", "r²SCAN can choose the wrong magnetic order, or give one to a crystal that really has none."], "caution": "The crystal's structure or ground state is in some doubt; see the notes after the results.", "structure": {"cell": {"a": 5.313, "b": 6.917, "c": 10.684, "alpha": 75.92, "beta": 76.66, "gamma": 67.43}, "sites": [["K", "2i", 0.1175, 0.1941, 0.0555], ["Eu", "2i", 0.1217, 0.6858, 0.5629], ["Mo", "2i", 0.3641, 0.5619, 0.2156], ["Mo", "2i", 0.3862, 0.0699, 0.671], ["O", "2i", 0.1163, 0.5626, 0.3702], ["O", "2i", 0.1697, 0.0885, 0.8177], ["O", "2i", 0.2076, 0.014, 0.5657], ["O", "2i", 0.2501, 0.5025, 0.096], ["O", "2i", 0.303, 0.1432, 0.3039], ["O", "2i", 0.3052, 0.6295, 0.7528], ["O", "2i", 0.4108, 0.8039, 0.1542], ["O", "2i", 0.4584, 0.3125, 0.5887]], "relaxed_in": "r²SCAN", "starting_structure": "a calculated one from the Materials Project"}, "values": {"gap_slope_with_pressure_meV_per_GPa": 44.3, "gap_slope_with_log_volume_eV": -2.26, "least_direct_gap_slope_with_log_volume_eV": -2.16, "log_moment_slope_with_log_volume": 0.07, "hydrostatic_bulk_modulus_GPa": 51.1}, "ground_state": {"method": "r²SCAN", "program": "dft", "energy_above_hull_meV_per_atom": 0, "band_gap_eV": 0.49, "magnetic_order": "ferromagnetic", "kind_of_order_is_decided_in_this_method": false}, "notes_on_the_results": {"notes": ["With 2% less and more volume (steps of 0.02 in ln V), and the shape and atoms relaxed, in the same magnetic order, the pressure changes by +1.10 and −0.95 GPa, which is a bulk modulus of 51.1 GPa. Each 1% of volume changes a by 0.27%, b by 0.29% and c by 0.44%, and the angles too.", "The r²SCAN gap changes by +46 meV when squeezed and by −45 meV when stretched, so dE/d ln V is −2.26 eV and dE/dP is 44.3 meV per GPa.", "The least direct gap changes by +44 meV when squeezed and by −42 meV when stretched, so its dE/d ln V is −2.16 eV and its dE/dP is 42.2 meV per GPa.", "The integral of the spin density's size, which is 0.52 μB per atom, changes by −0.13% when squeezed and by +0.13% when stretched, so d ln m/d ln V is 0.07. The net moment doesn't change.", "The remaining notes are on the crystal's structure and ground state.", "Its Eu has a moment of about 6 μB, which marks it as trivalent, or nearly so. The real trivalent ion has no moment in its ground state, since its orbital moment, which is left out here, cancels its spin. r²SCAN also puts its one empty majority-spin 4f level at or just above the Fermi level, which closes any real gap or makes it far too narrow.", "The magnetic order is undecided, since the lowest states are too close to rank with confidence."]}, "run_times": {"this_property": ["r²SCAN relaxation in a fixed cell, 11 runs (24 atoms, 126 k-points, spin-polarised): from 62 s (3 steps) to 4.4 min (5 steps) on 16 vCPUs, summing to 33 min.", "r²SCAN single point with band energies, 3 runs (24 atoms, 126 k-points, spin-polarised): from 65 s (bands at 60 k-points) to 1.7 min (bands at 61 k-points) on 16 vCPUs (Intel Xeon), summing to 4.1 min.", "Together these used 9.8 vCPU-hours."]}}